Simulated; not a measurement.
{"formula": "C10H18BaN2O18", "space_group": "C2/m", "property": "band gap", "method": {"name": "HSE06, without phonons or spin–orbit coupling, but for the values that name the coupling", "program": "dft", "known_error": "In our tests on crystals of molecules or rare-gas atoms, HSE06's gap was 2 to 4.6 eV narrower than our G₀W₀'s and 3.8 narrower than one measured band gap, though 0.3 above one edge of absorption."}, "notes": ["HSE06's band edges were sought on its k-mesh, at points where the ground state's bands lie at or near their edges, and where its own levels pointed to a narrower gap. So a place that symmetry doesn't fix is usually taken from those bands, and is only rough.", "Coordinates of k are in the reciprocal axes of the conventional cell."], "structure": {"cell": {"a": 12.394, "b": 13.005, "c": 5.595, "beta": 103.72}, "sites": [["Ba", "2a", 0, 0, 0], ["C", "4i", 0.4502, 0, 0.3916], ["C", "8j", 0.1233, 0.2072, 0.3995], ["C", "8j", 0.1293, 0.257, 0.1518], ["O", "4i", 0.2227, 0, 0.9994], ["O", "8j", 0.1086, 0.1151, 0.4178], ["O", "8j", 0.1164, 0.195, 0.9738], ["O", "8j", 0.1361, 0.2737, 0.5792], ["O", "8j", 0.1457, 0.3513, 0.1471], ["N", "4i", 0.3471, 0, 0.4821], ["H", "4i", 0.2804, 0, 0.3305], ["H", "8j", 0.0508, 0.432, 0.7228], ["H", "8j", 0.129, 0.2387, 0.7443], ["H", "8j", 0.1564, 0.4354, 0.4116], ["H", "8j", 0.2412, 0.44, 0.0515]], "relaxed_in": "r²SCAN+rVV10", "starting_structure": "a measured one from the Crystallography Open Database"}, "values": {"band_gap_eV": 4.89, "gap_type": "indirect", "valence_top_at": "zone-boundary point k = (0, 0, 0.5)", "conduction_bottom_at": "near k = (0.38, 0.01, −0.1)", "least_direct_gap_eV": 5.1, "least_direct_gap_at": "near k = (0.85, 0, −0.47)", "band_gap_with_spin_orbit_eV": 4.89}, "ground_state": {"method": "r²SCAN+rVV10", "program": "dft", "energy_above_hull_meV_per_atom": 79, "band_gap_eV": 3.55, "magnetic_order": "none"}, "notes_on_the_results": {"notes": ["Spin–orbit coupling doesn't change the gap in r²SCAN on this structure, and so is taken not to change HSE06's."]}, "run_times": {"this_property": ["HSE06 single point with band energies (49 atoms, 18 k-points, bands at 7 k-points): 33 s on 16 vCPUs (AMD EPYC).", "r²SCAN single point, 2 runs (49 atoms): 7 s (24 k-points) and 12 s (90 k-points) on 16 vCPUs (AMD EPYC).", "r²SCAN single point with band energies, 3 runs (49 atoms, 24 k-points): from 13 s (bands at 64 k-points) to 30 s (bands at 44 k-points) on 16 vCPUs, summing to 59 s.", "r²SCAN+SOC single point with band energies (49 atoms, 24 k-points, with a search for the band edges over many further k-points): 21 s on 16 vCPUs (AMD EPYC).", "Together these used 35 vCPU-minutes.", "Of these, the runs added for a study of the band edges with spin–orbit coupling (methods run: r²SCAN, r²SCAN+SOC) used 26 vCPU-minutes.", "A calculation may also rest on runs that weren't added for it."]}}